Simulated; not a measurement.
{"material": "amorphous Mg₀.₆P₀.₄O₁.₆ on monolayer WS₂", "family": "amorphous insulators on monolayer channels", "design": {"channel": "WS2", "host": "Mg", "guest": "P", "share": 0.4, "nitrogen": 0}, "what": "one periodic stack of amorphous Mg₀.₆P₀.₄O₁.₆ and monolayer WS₂, with two interfaces", "formula": "Mg30W12H8O84P20S24", "method": "A stack is periodic, with one perfect trigonal prismatic sheet of 12 formula units between the two faces of a film of the insulator. The film was melted and quenched alone by the learned potential PET-MAD, with every mass set to 25 u, and four hydrogens on each face, which extra anions balance (two H₂O in an oxide). Restraints kept it within 21 Å, the anions apart, and each hydrogen on an anion near its face. That potential, with D3's dispersion, laid the sheet on the film and set the stack's height. Then r²SCAN+rVV10 relaxed its atoms for up to about eight steps at Γ, and r²SCAN at one other k-point lined up the sheet and the film's middle by the potentials at their atoms. The insulator's edges are medians over 6 cells of the glass alone, which PET-MAD quenched and r²SCAN relaxed. They are from PBE0 with 1/ε∞ of exact exchange, in one snapshot of PET-MAD's zero-point and 300 K vibrations. The sheet is cut from the 2H crystal, as r²SCAN+rVV10 relaxes that. Its edges are the free sheet's in HSE06, each moved as spin–orbit coupling moves r²SCAN's. The code is our DFT code, but for the crystal, the spin–orbit shifts and the glass's ε∞, which are VASP's.", "check_against_measurements": {"summary": "This method failed its check, against 20 barriers for holes by photoemission on MoS₂ and WS₂ of one or more layers. A change of insulator was 1.31 eV off (root mean square), where 0.5 was allowed and predicting no change gives 1.28. The values were 1.0 eV off, and the worst, one each of TiO₂ and ZnO, 2.5 eV. Three changes of channel on silica were 0.95 eV off, against 0.57. Six conduction edges by internal photoemission were from 0.4 eV too low to 1.4 eV too high. These figures are from before hydrogen was tethered to the anions in the melt. The channel's gap, which the barrier for electrons subtracts, is unchecked, as are the density, the permittivity and the bonds.", "properties": {}}, "caveats": ["The barriers rest on the dipoles of the film's faces, which the potential and the assumed amount of hydrogen set, and the standard errors leave that out. The potential feels no long-range field, and nothing keeps a film unpolarised. So a stack's barriers are for the film's middle, between faces whose own can differ by 2 eV. An insulator that is grown on a sheet may meet it quite differently, and its screening of the sheet's gap isn't included.", "A stack has a gap if r²SCAN gives it over 0.3 eV at its one k-point. The others are averaged in, and the mean is unsound if they are the majority.", "By our own rule, a cell is partly crystallised if its cations' strongest Bragg peak is over half a perfect crystal's. Glassy ones have 0.15 to 0.4 of it, and some lie between.", "The hybrid's gaps of these glasses can miss those of real films by about 2 eV either way. Silica's is 9.9 eV against a measured 8.9 (Afanas'ev and Stesmans, 2000).", "The quick quench leaves defects in some films, such as molecules of water, or silicon with under four anions."], "this_stack": {"electron_barrier_ev": 3.191, "hole_barrier_ev": 3.114, "r2scan_gap_at_one_k_point_ev": 2.44}, "mean_of_all_stacks": {"electron_barrier_ev": 3.251, "hole_barrier_ev": 3.06, "percent_with_a_gap": 62.5}, "partly_crystallised": false, "strongest_bragg_peak_of_the_cations": 0.211, "closest_pair_across_without_hydrogen": {"atoms": "S–O", "angstrom": 2.83}, "hydrogens_on_no_anion": 0, "oxygens_with_two_or_more_hydrogens": 1, "quench_ps": 15.0, "structure_from_learned_potential": {"lattice_angstrom": [[10.97, 0.0, 0.0], [-5.485, 9.5, 0.0], [0.0, 0.0, 25.062]], "sites_fractional": [["W", 0.1653, 0.663, 0.0583], ["S", 0.8321, 0.3301, 0.9958], ["S", 0.8327, 0.3303, 0.1191], ["W", 0.3319, 0.9963, 0.0584], ["S", 0.9988, 0.6638, 0.9962], ["S", 0.9991, 0.664, 0.1207], ["W", 0.1647, 0.1619, 0.058], ["S", 0.8309, 0.8299, 0.9969], ["S", 0.8321, 0.8309, 0.121], ["W", 0.3319, 0.4972, 0.058], ["S", 0.9984, 0.1622, 0.9957], ["S", 0.999, 0.1635, 0.1201], ["W", 0.4983, 0.8294, 0.058], ["S", 0.1656, 0.4971, 0.9959], ["S", 0.165, 0.4962, 0.1204], ["W", 0.4997, 0.3297, 0.059], ["S", 0.1651, 0.9956, 0.9961], ["S", 0.165, 0.9969, 0.1206], ["W", 0.6644, 0.6634, 0.0589], ["S", 0.3338, 0.3295, 0.9968], ["S", 0.3299, 0.329, 0.1196], ["W", 0.8313, 0.9964, 0.0584], ["S", 0.4985, 0.6625, 0.9957], ["S", 0.4972, 0.6631, 0.1207], ["W", 0.6649, 0.1621, 0.0581], ["S", 0.3313, 0.8293, 0.9959], ["S", 0.332, 0.8298, 0.1204], ["W", 0.8321, 0.4977, 0.0583], ["S", 0.4989, 0.1633, 0.9964], ["S", 0.4993, 0.1629, 0.1208], ["W", 0.9983, 0.83, 0.0586], ["S", 0.6647, 0.4968, 0.9965], ["S", 0.6655, 0.4971, 0.1211], ["W", 0.9998, 0.33, 0.0576], ["S", 0.6656, 0.9961, 0.9956], ["S", 0.6647, 0.9963, 0.1204], ["O", 0.3015, 0.0785, 0.7761], ["O", 0.5743, 0.8519, 0.3362], ["Mg", 0.9371, 0.2801, 0.3948], ["Mg", 0.5531, 0.8457, 0.5402], ["O", 0.9173, 0.0671, 0.6731], ["O", 0.9134, 0.4676, 0.6476], ["O", 0.5202, 0.1026, 0.3388], ["O", 0.2462, 0.7685, 0.4015], ["O", 0.1767, 0.22, 0.599], ["Mg", 0.3818, 0.7476, 0.3579], ["O", 0.9509, 0.8114, 0.8937], ["O", 0.3463, 0.1877, 0.3181], ["O", 0.4963, 0.2668, 0.5543], ["O", 0.2091, 0.2402, 0.7653], ["P", 0.1824, 0.4617, 0.3083], ["O", 0.2115, 0.3491, 0.899], ["O", 0.0253, 0.7121, 0.7084], ["Mg", 0.3257, 0.6234, 0.688], ["O", 0.1303, 0.4186, 0.8177], ["O", 0.2194, 0.0119, 0.5761], ["O", 0.5545, 0.5714, 0.461], ["O", 0.9127, 0.224, 0.7462], ["O", 0.1563, 0.7362, 0.7888], ["O", 0.8571, 0.1971, 0.3209], ["O", 0.3842, 0.4667, 0.8324], ["Mg", 0.3034, 0.2112, 0.5424], ["O", 0.5286, 0.9685, 0.5923], ["O", 0.2742, 0.6156, 0.2967], ["O", 0.6534, 0.3676, 0.6667], ["P", 0.8137, 0.8378, 0.58], ["O", 0.3927, 0.2627, 0.7001], ["Mg", 0.7455, 0.5113, 0.368], ["Mg", 0.814, 0.3002, 0.7888], ["O", 0.2526, 0.3729, 0.3061], ["O", 0.7628, 0.0994, 0.4157], ["O", 0.8719, 0.8036, 0.6302], ["O", 0.2728, 0.8276, 0.6087], ["P", 0.9406, 0.2234, 0.2693], ["P", 0.7025, 0.0257, 0.469], ["O", 0.3749, 0.6675, 0.5324], ["O", 0.7277, 0.1582, 0.8512], ["Mg", 0.2423, 0.6793, 0.4739], ["O", 0.8338, 0.9504, 0.8694], ["P", 0.9625, 0.8202, 0.3712], ["O", 0.4196, 0.6127, 0.6245], ["Mg", 0.6714, 0.9331, 0.8253], ["Mg", 0.1196, 0.8871, 0.7554], ["Mg", 0.5255, 0.1222, 0.8338], ["O", 0.0458, 0.7478, 0.5687], ["O", 0.4626, 0.4296, 0.23], ["O", 0.8598, 0.419, 0.3986], ["Mg", 0.7571, 0.738, 0.4611], ["O", 0.1548, 0.0383, 0.6983], ["P", 0.4496, 0.1815, 0.3601], ["O", 0.0533, 0.3888, 0.2646], ["Mg", 0.6599, 0.0484, 0.3444], ["P", 0.1215, 0.3207, 0.614], ["Mg", 0.1436, 0.1309, 0.318], ["P", 0.0549, 0.6192, 0.748], ["O", 0.416, 0.4577, 0.5501], ["O", 0.1943, 0.4523, 0.574], ["O", 0.1408, 0.5602, 0.7218], ["P", 0.4969, 0.594, 0.7941], ["P", 0.2657, 0.1584, 0.7335], ["O", 0.8298, 0.1943, 0.2248], ["P", 0.865, 0.4752, 0.4578], ["Mg", 0.3391, 0.7443, 0.8105], ["O", 0.4237, 0.8324, 0.6822], ["O", 0.0397, 0.8669, 0.4245], ["O", 0.7845, 0.3527, 0.4943], ["Mg", 0.9929, 0.1566, 0.5261], ["P", 0.2439, 0.4666, 0.8598], ["O", 0.0987, 0.1834, 0.3879], ["O", 0.094, 0.0761, 0.876], ["P", 0.7679, 0.3944, 0.6241], ["Mg", 0.0656, 0.6064, 0.3823], ["O", 0.3622, 0.6242, 0.4279], ["Mg", 0.5369, 0.0398, 0.7331], ["O", 0.7625, 0.5022, 0.5857], ["O", 0.3707, 0.1179, 0.4121], ["O", 0.9893, 0.9055, 0.8013], ["O", 0.7043, 0.0813, 0.6884], ["O", 0.4905, 0.9381, 0.8043], ["Mg", 0.4571, 0.407, 0.3106], ["O", 0.1676, 0.3779, 0.669], ["Mg", 0.0462, 0.0169, 0.6332], ["O", 0.5705, 0.5293, 0.7651], ["Mg", 0.6514, 0.7331, 0.3342], ["P", 0.8283, 0.0781, 0.7177], ["O", 0.9462, 0.6758, 0.3529], ["P", 0.9549, 0.9307, 0.8561], ["O", 0.2952, 0.6177, 0.8755], ["Mg", 0.6202, 0.1962, 0.5284], ["O", 0.7692, 0.9624, 0.7582], ["O", 0.6768, 0.8741, 0.471], ["P", 0.4358, 0.5393, 0.4228], ["O", 0.7192, 0.2494, 0.5986], ["O", 0.6748, 0.5775, 0.3016], ["P", 0.3618, 0.5516, 0.5707], ["Mg", 0.114, 0.3565, 0.7449], ["O", 0.3208, 0.3767, 0.4311], ["O", 0.7036, 0.8816, 0.5928], ["Mg", 0.24, 0.9272, 0.433], ["O", 0.026, 0.9265, 0.3269], ["P", 0.1928, 0.8652, 0.5622], ["O", 0.799, 0.1085, 0.5159], ["O", 0.1677, 0.167, 0.485], ["O", 0.257, 0.8608, 0.5083], ["O", 0.9439, 0.9713, 0.5575], ["O", 0.0132, 0.14, 0.264], ["Mg", 0.7655, 0.0935, 0.6124], ["Mg", 0.5873, 0.3736, 0.7376], ["Mg", 0.6139, 0.4875, 0.5365], ["O", 0.7891, 0.5621, 0.4523], ["O", 0.7472, 0.7155, 0.5398], ["O", 0.5611, 0.0152, 0.484], ["Mg", 0.2797, 0.2365, 0.844], ["O", 0.0257, 0.5673, 0.4662], ["O", 0.3971, 0.6229, 0.7591], ["O", 0.4301, 0.0502, 0.6644], ["O", 0.5589, 0.3414, 0.3658], ["P", 0.4203, 0.9216, 0.6369], ["Mg", 0.9371, 0.661, 0.6331], ["O", 0.9221, 0.504, 0.7739], ["O", 0.9713, 0.2487, 0.5945], ["O", 0.8066, 0.7827, 0.3841], ["O", 0.6168, 0.2306, 0.7694], ["Mg", 0.4762, 0.2302, 0.6331], ["O", 0.4881, 0.5563, 0.3653], ["O", 0.0647, 0.3096, 0.4616], ["O", 0.5814, 0.7211, 0.8281], ["O", 0.4282, 0.2049, 0.8725], ["P", 0.1612, 0.2575, 0.4396], ["O", 0.1029, 0.4481, 0.3608], ["H", 0.5423, 0.4648, 0.206], ["H", 0.381, 0.3819, 0.207], ["H", 0.7376, 0.5971, 0.272], ["H", 0.8598, 0.2543, 0.1931], ["H", 0.4597, 0.2391, 0.908], ["H", 0.7786, 0.1759, 0.8842], ["H", 0.9945, 0.7641, 0.8763], ["H", 0.0693, 0.1296, 0.9004]]}, "structure_after_r2scan": {"lattice_angstrom": [[10.97, 0.0, 0.0], [-5.485, 9.5, 0.0], [0.0, 0.0, 25.062]], "sites_fractional": [["W", 0.1617, 0.6523, 0.0564], ["S", 0.8286, 0.3193, 0.9934], ["S", 0.8298, 0.3204, 0.1172], ["W", 0.3285, 0.9855, 0.0566], ["S", 0.9957, 0.6532, 0.9934], ["S", 0.9953, 0.6528, 0.1189], ["W", 0.1614, 0.1512, 0.0558], ["S", 0.8272, 0.8187, 0.9942], ["S", 0.8281, 0.8192, 0.1192], ["W", 0.3283, 0.486, 0.0558], ["S", 0.9946, 0.1514, 0.9933], ["S", 0.9956, 0.1525, 0.1184], ["W", 0.4949, 0.8186, 0.056], ["S", 0.1623, 0.4871, 0.9935], ["S", 0.162, 0.4855, 0.1188], ["W", 0.4959, 0.3183, 0.0568], ["S", 0.1622, 0.9848, 0.9936], ["S", 0.1614, 0.9855, 0.119], ["W", 0.661, 0.6525, 0.0564], ["S", 0.3305, 0.3185, 0.9942], ["S", 0.3267, 0.3179, 0.118], ["W", 0.8279, 0.9854, 0.0563], ["S", 0.4951, 0.6522, 0.9931], ["S", 0.4942, 0.6522, 0.1189], ["W", 0.6616, 0.1513, 0.0562], ["S", 0.3282, 0.8191, 0.9936], ["S", 0.3286, 0.8186, 0.119], ["W", 0.8293, 0.4873, 0.0559], ["S", 0.4955, 0.1515, 0.9942], ["S", 0.4957, 0.1516, 0.1194], ["W", 0.9949, 0.8191, 0.0563], ["S", 0.6614, 0.4858, 0.9937], ["S", 0.6627, 0.4865, 0.119], ["W", 0.9968, 0.3196, 0.0555], ["S", 0.6617, 0.9852, 0.9933], ["S", 0.6612, 0.9848, 0.1189], ["O", 0.2982, 0.0871, 0.7781], ["O", 0.5762, 0.8568, 0.3368], ["Mg", 0.9384, 0.2849, 0.3961], ["Mg", 0.5544, 0.8473, 0.5416], ["O", 0.9219, 0.0703, 0.6748], ["O", 0.9145, 0.4691, 0.6476], ["O", 0.521, 0.1061, 0.3393], ["O", 0.2478, 0.7731, 0.4025], ["O", 0.1743, 0.2231, 0.5992], ["Mg", 0.3837, 0.7539, 0.3586], ["O", 0.9635, 0.8196, 0.8922], ["O", 0.346, 0.1905, 0.3201], ["O", 0.497, 0.2714, 0.5545], ["O", 0.2069, 0.2452, 0.7624], ["P", 0.1848, 0.4674, 0.3092], ["O", 0.2025, 0.3457, 0.9002], ["O", 0.0257, 0.7146, 0.7088], ["Mg", 0.3271, 0.6235, 0.6888], ["O", 0.1246, 0.4163, 0.8183], ["O", 0.2221, 0.0171, 0.577], ["O", 0.5547, 0.574, 0.462], ["O", 0.912, 0.2248, 0.7472], ["O", 0.1551, 0.7401, 0.7901], ["O", 0.8594, 0.2014, 0.3218], ["O", 0.3784, 0.4617, 0.8338], ["Mg", 0.3044, 0.2181, 0.5432], ["O", 0.5272, 0.9687, 0.5931], ["O", 0.2759, 0.6212, 0.2972], ["O", 0.6548, 0.3702, 0.6673], ["P", 0.8136, 0.84, 0.5812], ["O", 0.3946, 0.2649, 0.7], ["Mg", 0.7462, 0.5172, 0.3693], ["Mg", 0.8174, 0.3033, 0.7906], ["O", 0.2548, 0.3785, 0.3067], ["O", 0.7652, 0.1031, 0.4166], ["O", 0.8725, 0.8058, 0.6311], ["O", 0.272, 0.8303, 0.6104], ["P", 0.9428, 0.2292, 0.2702], ["P", 0.7024, 0.029, 0.4697], ["O", 0.3751, 0.6698, 0.5326], ["O", 0.7324, 0.1617, 0.853], ["Mg", 0.243, 0.6828, 0.4746], ["O", 0.8359, 0.9511, 0.8702], ["P", 0.9632, 0.8249, 0.3716], ["O", 0.4193, 0.613, 0.6244], ["Mg", 0.6711, 0.9291, 0.826], ["Mg", 0.1196, 0.8905, 0.7552], ["Mg", 0.533, 0.1245, 0.8362], ["O", 0.0465, 0.7532, 0.5693], ["O", 0.4631, 0.4175, 0.2308], ["O", 0.8621, 0.4252, 0.3989], ["Mg", 0.7566, 0.7413, 0.4626], ["O", 0.1584, 0.0395, 0.6975], ["P", 0.4512, 0.1853, 0.3612], ["O", 0.0552, 0.3945, 0.2657], ["Mg", 0.6617, 0.0529, 0.3456], ["P", 0.1195, 0.3241, 0.6146], ["Mg", 0.1435, 0.1349, 0.3189], ["P", 0.0549, 0.6225, 0.7489], ["O", 0.4114, 0.4572, 0.5495], ["O", 0.1919, 0.4554, 0.574], ["O", 0.1428, 0.5646, 0.7236], ["P", 0.494, 0.5901, 0.7961], ["P", 0.2651, 0.1626, 0.7325], ["O", 0.8318, 0.2021, 0.2259], ["P", 0.8669, 0.4801, 0.4583], ["Mg", 0.3362, 0.7438, 0.8121], ["O", 0.4241, 0.8326, 0.6833], ["O", 0.0438, 0.8737, 0.424], ["O", 0.7868, 0.3562, 0.4941], ["Mg", 0.9927, 0.1588, 0.527], ["P", 0.2378, 0.4625, 0.8604], ["O", 0.098, 0.1875, 0.3885], ["O", 0.0972, 0.0817, 0.8733], ["P", 0.7685, 0.397, 0.6245], ["Mg", 0.0672, 0.6121, 0.383], ["O", 0.3623, 0.6265, 0.4283], ["Mg", 0.541, 0.0392, 0.7344], ["O", 0.7635, 0.5055, 0.5864], ["O", 0.375, 0.1228, 0.4138], ["O", 0.9853, 0.9074, 0.7994], ["O", 0.7067, 0.084, 0.6879], ["O", 0.491, 0.9377, 0.8063], ["Mg", 0.4578, 0.4102, 0.3119], ["O", 0.1679, 0.3841, 0.6691], ["Mg", 0.0477, 0.0194, 0.6332], ["O", 0.5691, 0.5249, 0.7685], ["Mg", 0.6531, 0.7382, 0.335], ["P", 0.8293, 0.08, 0.7179], ["O", 0.9475, 0.6811, 0.3533], ["P", 0.9583, 0.935, 0.855], ["O", 0.2906, 0.6142, 0.8763], ["Mg", 0.6204, 0.202, 0.5276], ["O", 0.7654, 0.9631, 0.7582], ["O", 0.6752, 0.8766, 0.4717], ["P", 0.4364, 0.5422, 0.4236], ["O", 0.7169, 0.2517, 0.5985], ["O", 0.6754, 0.5817, 0.302], ["P", 0.3594, 0.5525, 0.5708], ["Mg", 0.1121, 0.3596, 0.7448], ["O", 0.3215, 0.3792, 0.4312], ["O", 0.7046, 0.8848, 0.5944], ["Mg", 0.2427, 0.9319, 0.4346], ["O", 0.0226, 0.9306, 0.3269], ["P", 0.1943, 0.8697, 0.5634], ["O", 0.7985, 0.1101, 0.517], ["O", 0.1675, 0.1696, 0.4854], ["O", 0.2594, 0.8649, 0.5097], ["O", 0.9434, 0.9724, 0.5578], ["O", 0.0154, 0.1461, 0.2639], ["Mg", 0.7629, 0.0964, 0.612], ["Mg", 0.5887, 0.3725, 0.7386], ["Mg", 0.6132, 0.4915, 0.538], ["O", 0.7908, 0.5669, 0.4533], ["O", 0.7442, 0.7172, 0.5411], ["O", 0.5619, 0.0206, 0.4839], ["Mg", 0.2845, 0.2317, 0.8394], ["O", 0.0272, 0.5719, 0.4669], ["O", 0.3966, 0.6203, 0.7604], ["O", 0.4323, 0.0519, 0.666], ["O", 0.5608, 0.3453, 0.3664], ["P", 0.4203, 0.9226, 0.6383], ["Mg", 0.9377, 0.6633, 0.6336], ["O", 0.9219, 0.5072, 0.7747], ["O", 0.9689, 0.2515, 0.5956], ["O", 0.8069, 0.7851, 0.3855], ["O", 0.619, 0.2295, 0.7705], ["Mg", 0.4782, 0.2306, 0.6332], ["O", 0.4907, 0.5601, 0.3663], ["O", 0.0665, 0.3147, 0.4625], ["O", 0.5782, 0.7167, 0.8307], ["O", 0.4367, 0.2129, 0.8721], ["P", 0.1617, 0.261, 0.4403], ["O", 0.1052, 0.4532, 0.3616], ["H", 0.5445, 0.4485, 0.2081], ["H", 0.3821, 0.3668, 0.2078], ["H", 0.741, 0.6038, 0.2732], ["H", 0.8646, 0.2561, 0.193], ["H", 0.4788, 0.2681, 0.9035], ["H", 0.7858, 0.1777, 0.8852], ["H", 0.9961, 0.7656, 0.8724], ["H", 0.0762, 0.1464, 0.8929]]}, "definitions": "The barrier for holes is the channel's valence edge less the insulator's, and that for electrons is the insulator's conduction edge less the channel's. By our own rule, the glass's valence edge passes over one filled level for every 20 anions, which in oxides usually puts it 0.2 to 0.7 eV under the highest, and with nitrogen can put it further. Its conduction edge passes over up to as many empty levels that are spread over fewer than ten atoms.", "run_times": ["r²SCAN and HSE06 on the channel in our DFT code, 2 runs (3 to 12 atoms): 22 to 28 s each on 16 vCPUs (AMD EPYC, Intel Xeon).", "melt, quench and vibrations of the glass with PET-MAD, 6 runs (117 atoms): 2,552 to 2,746 s each on 4 vCPUs (AMD EPYC).", "r²SCAN relaxation of the glass in our DFT code, 6 runs (117 atoms): 123 to 1,277 s each on 16 vCPUs (AMD EPYC, Intel Xeon).", "levels of the glass in our DFT code, once with HSE06 and twice with dielectric-dependent PBE0, 6 runs (117 atoms): 252 to 378 s each on 16 vCPUs (AMD EPYC, Intel Xeon).", "melt and quench of the film with PET-MAD, 16 runs (142 atoms): 2,325 to 3,486 s each on 4 vCPUs (AMD EPYC).", "relaxation of the sheet on the film with PET-MAD and D3, 16 runs (178 atoms): 477 to 823 s each on 4 vCPUs (AMD EPYC, Intel Xeon).", "r²SCAN+rVV10 relaxation of the stack in our DFT code, 16 runs (178 atoms): 69 to 253 s each on 16 vCPUs (AMD EPYC, Intel Xeon)."]}